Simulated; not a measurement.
{"formula": "UFe2B6", "space_group": "Immm", "property": "vacancy", "of": {"defect": "Fe vacancy", "charge": 0}, "method": {"name": "r²SCAN supercell, relaxed in a fixed cell", "program": "dft", "known_error": "In 25 pure metals the vacancy's energy was 0.3 eV from the measured one on average and up to 1.1 eV off; no alloy or metallic compound was checked, and of magnetic compounds only two oxides, whose O vacancies were 0.3 and 0.9 eV too high."}, "notes": ["It is in an antiferromagnetic supercell of 108 atoms that repeats every 10.4 Å.", "In the compound the chemical potential of Fe is at most its element's, and wherever it is lower, the vacancy costs less by as much.", "The values leave out spin–orbit coupling.", "The remaining notes are on the crystal's structure and ground state.", "A partly filled 5f shell has several states in r²SCAN, and a calculation can end in one that is up to 0.1 eV per atom above the lowest, with another gap and another ranking of the magnetic orders. In our tests, r²SCAN's volumes for metals with moments on uranium ran from 4% too small to 7% too large.", "DFT can miss strong correlation in the 5f bands of uranium, so the real states at the Fermi level may be quite different.", "r²SCAN can give a metal moments that are too large, or that the real one lacks, and can choose the wrong order."], "caution": "Some of these results are doubtful; see the notes after them.", "structure": {"cell": {"a": 3.07, "b": 6.266, "c": 8.272}, "sites": [["U", "2a", 0, 0, 0], ["Fe", "4j", 0.5, 0, 0.3453], ["B", "4h", 0, 0.1442, 0.5], ["B", "8l", 0, 0.2413, 0.3057]], "relaxed_in": "r²SCAN", "starting_structure": "a calculated one from the Materials Project"}, "values": {"formation_energy_with_its_atom_put_in_its_element_eV": 1.83, "the_same_with_no_atom_moved_eV": 2.12, "element_as": "ferromagnetic bcc Fe (space group Im-3m)", "change_of_net_moment_muB": 3.1}, "ground_state": {"method": "r²SCAN", "program": "dft", "energy_above_hull_meV_per_atom": 0, "magnetic_order": "antiferromagnetic", "kind_of_order_is_decided_in_this_method": false}, "notes_on_the_results": {"notes": ["Relaxing moves the nearest atoms: 10 B by 0.04 Å inwards on average.", "A learned potential (PET-OMat) gave DFT its first guess, and found no other low minimum by pushing the atoms around this vacancy.", "The supercell may have ended in another state of the 5f electrons than the perfect crystal, which would shift this energy.", "The remaining notes are on the crystal's structure and ground state.", "The ground state's moments on uranium are the spins alone, without the orbital moments that spin–orbit coupling brings. The real moments on uranium, and their order, may be quite different, and in many such metals they vanish.", "The magnetic order is undecided, since the lowest states are too close to rank with confidence."]}, "run_times": {"this_property": ["The learned potential PET-OMat, relaxations of a supercell with a vacancy (107 atoms, 1 defect position): 61 s on 16 vCPUs (AMD EPYC).", "r²SCAN relaxation in a fixed cell, 2 runs (3×3×3 k-mesh, spin-polarised): 3.3 min (107 atoms, 5 steps) and 5.1 min (108 atoms, 4 steps) on 16 vCPUs (AMD EPYC).", "r²SCAN single point, 3 runs (spin-polarised): from 32 s (18 atoms, 1,152 k-points) to 11 min (107 atoms, 192 k-points) on 16 vCPUs (AMD EPYC), summing to 14 min.", "r²SCAN single point (18 atoms, 162 k-points, spin-polarised): 20 s on 4 vCPUs (AMD EPYC).", "Together these used 6.4 vCPU-hours.", "Its runs, timed or not, include those on the perfect crystal, but not any shared ones behind its element's energy."]}}